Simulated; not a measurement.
{"material": "amorphous Si₀.₈Zr₀.₂O₂ on Ga₂AsSb", "family": "amorphous insulators on silicon, germanium and other cubic channels", "design": {"channel": "Ga2AsSb", "host": "Si", "guest": "Zr", "share": 0.2, "nitrogen": 0}, "what": "one periodic stack of amorphous Si₀.₈Zr₀.₂O₂ and Ga₂AsSb(001), with two interfaces", "formula": "Ga48Zr10As20O112Sb20Si40", "method": "A stack is periodic, with two abrupt interfaces on Ga₂AsSb(001), and has no native oxide, interlayer, hydrogen or fixed charge. Both of the channel's faces end in Ga. The insulator has just enough extra anions to take the electrons of the faces' cut bonds. The channel is an unstrained, ordered cell of eight atoms, and not a random alloy. The insulator was melted and quenched between the faces by the learned potential PET-MAD, with every mass set to 25 u, under restraints that keep the channel whole, its back bonds free of anions, the anions apart and the film unpolarised. Then r²SCAN relaxed it for up to about eight steps at one k-point, with the channel's inner planes held, and lined up the two sides by the potentials at their atoms. The insulator's edges are medians over 6 cells of the glass alone, which PET-MAD quenched and r²SCAN relaxed. They are from PBE0 with 1/ε∞ of exact exchange, in one snapshot of PET-MAD's zero-point and 300 K vibrations. The channel's edges are HSE06's at r²SCAN's lattice, with the valence edge raised as spin–orbit coupling raises r²SCAN's. The code is our DFT code, but for the channel's lattice and spin–orbit shift and the glass's ε∞, which are VASP's.", "check_against_measurements": {"summary": "This method failed its check, against internal photoemission from one group on 12 channels and photoemission from seven groups on silicon. Between channels, a change in the insulator's conduction edge over the channel's valence edge was 0.68 eV off (root mean square), where 0.5 was allowed and predicting no change gives 0.70. A change of insulator was 0.69 eV off for electrons, against 0.64, and 0.87 for holes, against 0.92. Without silica, both were about twice as far off as predicting no change. Against internal photoemission, the conduction edges of insulators other than silica lay 0.5 eV too low on silicon, on average, and 0.5 eV too high on germanium. Barriers for holes were 0.7 eV too high on average, and Al₂O₃'s and HfO₂'s on silicon 0.9 to 2.3 eV too high. Nine of the alloy channels weren't compared, SiGe among them. The channel's gap, which the barrier for electrons subtracts, is unchecked, as are the density, the permittivity and the bonds.", "properties": {}}, "caveats": ["The potential feels no long-range field, and it sets where the ions near the interface end up, and so the interface's dipole. Melting eight pairs again in r²SCAN moved their mean barriers by up to 0.7 eV, and the standard errors leave that out.", "A stack has a gap if r²SCAN gives it over 0.3 eV at its one k-point. The others are averaged in, and the mean is unsound if they are the majority.", "By our own rule, a cell is partly crystallised if its cations' strongest Bragg peak is over half a perfect crystal's. Glassy ones have 0.15 to 0.4 of it, and some lie between.", "The hybrid's gaps of these glasses can miss those of real films by about 2 eV either way. Silica's is 9.9 eV against a measured 8.9 (Afanas'ev and Stesmans, 2000)."], "this_stack": {"electron_barrier_ev": 4.493, "hole_barrier_ev": 4.083, "r2scan_gap_at_one_k_point_ev": 1.278}, "mean_of_all_stacks": {"electron_barrier_ev": 3.943, "hole_barrier_ev": 4.633, "percent_with_a_gap": 100.0}, "partly_crystallised": false, "strongest_bragg_peak_of_the_cations": 0.23, "mean_atom_of_the_channel_faces": {"bonds_to_insulator_anions": 1.938, "bonds_to_insulator_cations": 0.062, "bonds_along_the_face": 0.0, "share_with_under_four_bonds": 0.125}, "largest_force_left_ev_angstrom": 0.078, "quench_ps": 13.8, "structure_from_learned_potential": {"lattice_angstrom": [[11.814, 0.0, 0.0], [0.0, 11.814, 0.0], [0.0, 0.0, 33.862]], "sites_fractional": [["Ga", 0.9953, 0.9745, 0.4235], ["Ga", 0.2771, 0.2868, 0.4414], ["Ga", 0.0365, 0.5086, 0.4349], ["Ga", 0.2327, 0.7397, 0.4325], ["Ga", 0.5238, 0.0036, 0.4366], ["Ga", 0.7135, 0.2087, 0.4238], ["Ga", 0.4919, 0.4667, 0.4379], ["Ga", 0.7822, 0.7912, 0.4375], ["As", 0.1414, 0.3789, 0.3926], ["Sb", 0.3704, 0.1219, 0.3973], ["As", 0.1209, 0.8567, 0.3859], ["Sb", 0.3853, 0.6222, 0.3949], ["As", 0.6146, 0.3623, 0.3906], ["Sb", 0.888, 0.1336, 0.3878], ["As", 0.6306, 0.8735, 0.3927], ["Sb", 0.8731, 0.6206, 0.3974], ["Ga", 0.0205, 0.2626, 0.3475], ["Ga", 0.2401, 0.9976, 0.3497], ["Ga", 0.9991, 0.7372, 0.3469], ["Ga", 0.2486, 0.5083, 0.3489], ["Ga", 0.4993, 0.2379, 0.3482], ["Ga", 0.7422, 0.0025, 0.3485], ["Ga", 0.5107, 0.7497, 0.3498], ["Ga", 0.7381, 0.497, 0.3506], ["As", 0.125, 0.125, 0.3053], ["Sb", 0.375, 0.375, 0.3053], ["As", 0.125, 0.625, 0.3053], ["Sb", 0.375, 0.875, 0.3053], ["As", 0.625, 0.125, 0.3053], ["Sb", 0.875, 0.375, 0.3053], ["As", 0.625, 0.625, 0.3053], ["Sb", 0.875, 0.875, 0.3053], ["Ga", 0.0087, 0.0, 0.2617], ["Ga", 0.2413, 0.25, 0.2617], ["Ga", 0.0087, 0.5, 0.2617], ["Ga", 0.2413, 0.75, 0.2617], ["Ga", 0.5087, 0.0, 0.2617], ["Ga", 0.7413, 0.25, 0.2617], ["Ga", 0.5087, 0.5, 0.2617], ["Ga", 0.7413, 0.75, 0.2617], ["As", 0.125, 0.375, 0.218], ["Sb", 0.375, 0.125, 0.218], ["As", 0.125, 0.875, 0.218], ["Sb", 0.375, 0.625, 0.218], ["As", 0.625, 0.375, 0.218], ["Sb", 0.875, 0.125, 0.218], ["As", 0.625, 0.875, 0.218], ["Sb", 0.875, 0.625, 0.218], ["Ga", 0.0087, 0.25, 0.1744], ["Ga", 0.2413, 0.0, 0.1744], ["Ga", 0.0087, 0.75, 0.1744], ["Ga", 0.2413, 0.5, 0.1744], ["Ga", 0.5087, 0.25, 0.1744], ["Ga", 0.7413, 0.0, 0.1744], ["Ga", 0.5087, 0.75, 0.1744], ["Ga", 0.7413, 0.5, 0.1744], ["As", 0.125, 0.125, 0.1308], ["Sb", 0.375, 0.375, 0.1308], ["As", 0.125, 0.625, 0.1308], ["Sb", 0.375, 0.875, 0.1308], ["As", 0.625, 0.125, 0.1308], ["Sb", 0.875, 0.375, 0.1308], ["As", 0.625, 0.625, 0.1308], ["Sb", 0.875, 0.875, 0.1308], ["Ga", 0.0031, 0.0091, 0.0885], ["Ga", 0.2461, 0.2438, 0.0872], ["Ga", 0.0109, 0.5002, 0.0898], ["Ga", 0.2423, 0.749, 0.0844], ["Ga", 0.5181, 0.9968, 0.0868], ["Ga", 0.7324, 0.2591, 0.0842], ["Ga", 0.5056, 0.5056, 0.0892], ["Ga", 0.7431, 0.7434, 0.0846], ["As", 0.1188, 0.3717, 0.0482], ["Sb", 0.3957, 0.13, 0.0437], ["As", 0.124, 0.8971, 0.0464], ["Sb", 0.3912, 0.6323, 0.0413], ["As", 0.6166, 0.3971, 0.0423], ["Sb", 0.8699, 0.124, 0.0404], ["As", 0.6314, 0.8789, 0.0382], ["Sb", 0.883, 0.6157, 0.0429], ["Ga", 0.0265, 0.2321, 0.0026], ["Ga", 0.2457, 0.0252, 0.0028], ["Ga", 0.0164, 0.7605, 0.0065], ["Ga", 0.2771, 0.4584, 0.0148], ["Ga", 0.4795, 0.2923, 0.9984], ["Ga", 0.7857, 0.9655, 0.9936], ["Ga", 0.4834, 0.8276, 0.9883], ["Ga", 0.7248, 0.5357, 0.9947], ["O", 0.8161, 0.23, 0.647], ["O", 0.8013, 0.4008, 0.7638], ["O", 0.0468, 0.789, 0.6609], ["O", 0.4918, 0.5084, 0.9372], ["O", 0.9915, 0.8308, 0.7684], ["O", 0.1428, 0.6305, 0.4586], ["O", 0.1846, 0.4914, 0.8391], ["Si", 0.1784, 0.0192, 0.6772], ["O", 0.3958, 0.3005, 0.703], ["O", 0.9798, 0.4515, 0.809], ["O", 0.8582, 0.782, 0.6999], ["Si", 0.1336, 0.8204, 0.6262], ["O", 0.9816, 0.7311, 0.4959], ["O", 0.2746, 0.1174, 0.6789], ["O", 0.6631, 0.3276, 0.6029], ["O", 0.9249, 0.241, 0.7994], ["O", 0.003, 0.5027, 0.4877], ["O", 0.5529, 0.4381, 0.7303], ["Si", 0.2034, 0.6028, 0.5816], ["O", 0.2201, 0.9241, 0.6408], ["O", 0.9697, 0.8385, 0.8645], ["Si", 0.6065, 0.734, 0.6157], ["O", 0.0987, 0.0328, 0.4563], ["O", 0.1496, 0.6922, 0.9871], ["O", 0.1742, 0.9516, 0.7183], ["O", 0.6111, 0.8412, 0.5853], ["O", 0.3795, 0.834, 0.8682], ["Si", 0.5626, 0.0501, 0.8592], ["O", 0.2072, 0.9641, 0.8729], ["O", 0.1798, 0.5242, 0.6849], ["Si", 0.0361, 0.2222, 0.8264], ["O", 0.0079, 0.4173, 0.6484], ["O", 0.7656, 0.8059, 0.495], ["O", 0.0657, 0.0144, 0.9246], ["O", 0.9329, 0.0849, 0.5853], ["O", 0.5298, 0.601, 0.5356], ["O", 0.3845, 0.3792, 0.4594], ["O", 0.198, 0.8334, 0.9319], ["O", 0.0823, 0.094, 0.8266], ["Si", 0.1395, 0.583, 0.726], ["Si", 0.1156, 0.4368, 0.8034], ["Zr", 0.2268, 0.9744, 0.5684], ["Zr", 0.2161, 0.2558, 0.9392], ["O", 0.4857, 0.6695, 0.6095], ["O", 0.8801, 0.1139, 0.5071], ["O", 0.2043, 0.6981, 0.7373], ["O", 0.5003, 0.8762, 0.9381], ["Si", 0.6548, 0.4, 0.8415], ["O", 0.0032, 0.2548, 0.872], ["Si", 0.5903, 0.4106, 0.9316], ["Zr", 0.2977, 0.126, 0.8373], ["Si", 0.4992, 0.8325, 0.8928], ["O", 0.3959, 0.2108, 0.8011], ["O", 0.6046, 0.3954, 0.8848], ["Si", 0.0646, 0.62, 0.5002], ["Si", 0.796, 0.6028, 0.571], ["O", 0.8239, 0.2384, 0.9194], ["O", 0.1732, 0.4908, 0.6064], ["O", 0.4812, 0.9416, 0.4838], ["O", 0.8794, 0.8374, 0.9765], ["O", 0.7484, 0.565, 0.5278], ["O", 0.1003, 0.5931, 0.9008], ["O", 0.3265, 0.5912, 0.5625], ["O", 0.1393, 0.2986, 0.8079], ["O", 0.6365, 0.5187, 0.8187], ["O", 0.5941, 0.3079, 0.8136], ["O", 0.4178, 0.2268, 0.6343], ["Si", 0.7653, 0.1137, 0.9102], ["O", 0.86, 0.9281, 0.4457], ["O", 0.7859, 0.7842, 0.9058], ["O", 0.4799, 0.4492, 0.5895], ["O", 0.6552, 0.0921, 0.4555], ["O", 0.5571, 0.2118, 0.7463], ["Si", 0.8951, 0.49, 0.6371], ["Si", 0.5315, 0.2015, 0.7933], ["O", 0.6887, 0.0113, 0.5476], ["Si", 0.2535, 0.7591, 0.9669], ["O", 0.0937, 0.0699, 0.5327], ["O", 0.8523, 0.0537, 0.8793], ["O", 0.7396, 0.9841, 0.6267], ["O", 0.2075, 0.4086, 0.9152], ["O", 0.7078, 0.4525, 0.9508], ["O", 0.5339, 0.0477, 0.6033], ["O", 0.2001, 0.7081, 0.612], ["O", 0.3255, 0.8493, 0.995], ["O", 0.8736, 0.5024, 0.5893], ["O", 0.2904, 0.8282, 0.4699], ["O", 0.3549, 0.6775, 0.9507], ["Zr", 0.8971, 0.0877, 0.6446], ["O", 0.1488, 0.4883, 0.7609], ["Si", 0.2057, 0.5152, 0.8856], ["Si", 0.7164, 0.3211, 0.6473], ["Si", 0.1454, 0.4375, 0.6496], ["O", 0.0315, 0.277, 0.9478], ["O", 0.1611, 0.1624, 0.9917], ["Si", 0.9655, 0.5729, 0.9052], ["O", 0.7477, 0.0408, 0.9496], ["O", 0.846, 0.0141, 0.692], ["O", 0.9108, 0.6211, 0.6491], ["O", 0.7907, 0.3727, 0.8415], ["O", 0.7068, 0.8922, 0.7446], ["O", 0.4309, 0.079, 0.8682], ["Si", 0.8572, 0.7588, 0.8648], ["Zr", 0.8205, 0.7911, 0.7675], ["O", 0.5192, 0.6953, 0.8956], ["O", 0.5827, 0.9145, 0.8673], ["O", 0.8988, 0.6271, 0.868], ["O", 0.0628, 0.0715, 0.6599], ["Si", 0.3225, 0.242, 0.6684], ["O", 0.2166, 0.3218, 0.655], ["Zr", 0.7597, 0.0007, 0.4964], ["O", 0.61, 0.3917, 0.5298], ["O", 0.3307, 0.3445, 0.982], ["Si", 0.5295, 0.3118, 0.7144], ["O", 0.3211, 0.098, 0.5848], ["O", 0.0089, 0.6245, 0.7174], ["Zr", 0.6744, 0.5095, 0.7621], ["O", 0.0916, 0.8795, 0.5854], ["O", 0.6976, 0.6377, 0.6012], ["Si", 0.4563, 0.5784, 0.5755], ["O", 0.2783, 0.0289, 0.5041], ["O", 0.3388, 0.87, 0.5449], ["Zr", 0.1528, 0.8403, 0.7635], ["Si", 0.9415, 0.3048, 0.9115], ["Si", 0.2775, 0.8778, 0.8412], ["O", 0.5826, 0.086, 0.813], ["O", 0.8684, 0.7181, 0.5619], ["Si", 0.9554, 0.0525, 0.5417], ["Si", 0.1942, 0.9664, 0.9218], ["Si", 0.4433, 0.1486, 0.5967], ["O", 0.7473, 0.6497, 0.7505], ["O", 0.6303, 0.7813, 0.6589], ["O", 0.6069, 0.5275, 0.4671], ["O", 0.1901, 0.2262, 0.4809], ["O", 0.9124, 0.9217, 0.5301], ["O", 0.2973, 0.9724, 0.8066], ["Si", 0.5613, 0.3497, 0.5724], ["O", 0.7887, 0.7808, 0.8252], ["O", 0.5448, 0.2933, 0.9504], ["Si", 0.356, 0.9094, 0.4992], ["O", 0.493, 0.2338, 0.5633], ["O", 0.2787, 0.0414, 0.9478], ["O", 0.7106, 0.683, 0.9728], ["Si", 0.6237, 0.5215, 0.5142], ["O", 0.934, 0.4404, 0.909], ["Si", 0.9573, 0.7039, 0.6828], ["Si", 0.8708, 0.3682, 0.8026], ["Si", 0.4267, 0.6115, 0.9159], ["O", 0.1212, 0.6204, 0.5431], ["Zr", 0.0026, 0.9973, 0.8706], ["Si", 0.1637, 0.0973, 0.49], ["Zr", 0.7333, 0.8942, 0.6878], ["Si", 0.8828, 0.7885, 0.5221], ["O", 0.6159, 0.2921, 0.6776], ["O", 0.2366, 0.1968, 0.8873], ["O", 0.1992, 0.788, 0.8196], ["O", 0.3295, 0.5739, 0.8853], ["O", 0.92, 0.6428, 0.9442], ["O", 0.7812, 0.4404, 0.6573], ["Si", 0.6456, 0.9732, 0.5918], ["O", 0.6463, 0.1255, 0.8868], ["Si", 0.8166, 0.736, 0.9493]]}, "structure_after_r2scan": {"lattice_angstrom": [[11.814, 0.0, 0.0], [0.0, 11.814, 0.0], [0.0, 0.0, 33.862]], "sites_fractional": [["Ga", 0.9939, 0.9737, 0.4234], ["Ga", 0.2751, 0.2824, 0.4421], ["Ga", 0.0367, 0.506, 0.4352], ["Ga", 0.234, 0.7392, 0.4326], ["Ga", 0.5222, 0.0013, 0.4371], ["Ga", 0.7122, 0.2094, 0.4247], ["Ga", 0.4884, 0.4588, 0.4377], ["Ga", 0.7821, 0.7882, 0.4373], ["As", 0.1424, 0.3776, 0.3931], ["Sb", 0.3704, 0.1198, 0.3979], ["As", 0.1211, 0.8558, 0.3862], ["Sb", 0.3869, 0.6206, 0.396], ["As", 0.6125, 0.3588, 0.3898], ["Sb", 0.8878, 0.1352, 0.3887], ["As", 0.6306, 0.8722, 0.3931], ["Sb", 0.8737, 0.6182, 0.3981], ["Ga", 0.0207, 0.2628, 0.3476], ["Ga", 0.2396, 0.997, 0.3498], ["Ga", 0.9985, 0.7359, 0.347], ["Ga", 0.2493, 0.5087, 0.3492], ["Ga", 0.4975, 0.235, 0.3476], ["Ga", 0.7425, 0.0033, 0.349], ["Ga", 0.5101, 0.7482, 0.3498], ["Ga", 0.7381, 0.4962, 0.3507], ["As", 0.125, 0.125, 0.3053], ["Sb", 0.375, 0.375, 0.3053], ["As", 0.125, 0.625, 0.3053], ["Sb", 0.375, 0.875, 0.3053], ["As", 0.625, 0.125, 0.3053], ["Sb", 0.875, 0.375, 0.3053], ["As", 0.625, 0.625, 0.3053], ["Sb", 0.875, 0.875, 0.3053], ["Ga", 0.0087, 0.0, 0.2617], ["Ga", 0.2413, 0.25, 0.2617], ["Ga", 0.0087, 0.5, 0.2617], ["Ga", 0.2413, 0.75, 0.2617], ["Ga", 0.5087, 0.0, 0.2617], ["Ga", 0.7413, 0.25, 0.2617], ["Ga", 0.5087, 0.5, 0.2617], ["Ga", 0.7413, 0.75, 0.2617], ["As", 0.125, 0.375, 0.218], ["Sb", 0.375, 0.125, 0.218], ["As", 0.125, 0.875, 0.218], ["Sb", 0.375, 0.625, 0.218], ["As", 0.625, 0.375, 0.218], ["Sb", 0.875, 0.125, 0.218], ["As", 0.625, 0.875, 0.218], ["Sb", 0.875, 0.625, 0.218], ["Ga", 0.0087, 0.25, 0.1744], ["Ga", 0.2413, 0.0, 0.1744], ["Ga", 0.0087, 0.75, 0.1744], ["Ga", 0.2413, 0.5, 0.1744], ["Ga", 0.5087, 0.25, 0.1744], ["Ga", 0.7413, 0.0, 0.1744], ["Ga", 0.5087, 0.75, 0.1744], ["Ga", 0.7413, 0.5, 0.1744], ["As", 0.125, 0.125, 0.1308], ["Sb", 0.375, 0.375, 0.1308], ["As", 0.125, 0.625, 0.1308], ["Sb", 0.375, 0.875, 0.1308], ["As", 0.625, 0.125, 0.1308], ["Sb", 0.875, 0.375, 0.1308], ["As", 0.625, 0.625, 0.1308], ["Sb", 0.875, 0.875, 0.1308], ["Ga", 0.0008, 0.0112, 0.0886], ["Ga", 0.2455, 0.2436, 0.0869], ["Ga", 0.0088, 0.5018, 0.0897], ["Ga", 0.2401, 0.7515, 0.0844], ["Ga", 0.5189, 0.9971, 0.0866], ["Ga", 0.7331, 0.2572, 0.0844], ["Ga", 0.5056, 0.507, 0.0888], ["Ga", 0.7416, 0.7437, 0.0846], ["As", 0.1164, 0.3725, 0.0483], ["Sb", 0.3926, 0.127, 0.0436], ["As", 0.1202, 0.8963, 0.0466], ["Sb", 0.3886, 0.6342, 0.0405], ["As", 0.6181, 0.3955, 0.0431], ["Sb", 0.8666, 0.1221, 0.0401], ["As", 0.6284, 0.8751, 0.0385], ["Sb", 0.8809, 0.6161, 0.0426], ["Ga", 0.024, 0.2312, 0.0033], ["Ga", 0.2428, 0.0204, 0.0025], ["Ga", 0.0116, 0.7619, 0.0062], ["Ga", 0.2722, 0.4618, 0.0139], ["Ga", 0.4771, 0.292, 0.0009], ["Ga", 0.7823, 0.9593, 0.9947], ["Ga", 0.4755, 0.8184, 0.9898], ["Ga", 0.7232, 0.5337, 0.9945], ["O", 0.8, 0.2054, 0.6576], ["O", 0.7984, 0.4316, 0.768], ["O", 0.0486, 0.7694, 0.6641], ["O", 0.4873, 0.5107, 0.9354], ["O", 0.9772, 0.8077, 0.7665], ["O", 0.1444, 0.6284, 0.4581], ["O", 0.1929, 0.4652, 0.8403], ["Si", 0.1746, 0.0162, 0.6776], ["O", 0.3874, 0.2985, 0.7024], ["O", 0.9856, 0.4521, 0.8123], ["O", 0.8473, 0.7484, 0.7002], ["Si", 0.1314, 0.8107, 0.6288], ["O", 0.985, 0.731, 0.4955], ["O", 0.2749, 0.1093, 0.6822], ["O", 0.6601, 0.2993, 0.6053], ["O", 0.9079, 0.252, 0.7988], ["O", 0.0047, 0.502, 0.4884], ["O", 0.5323, 0.4369, 0.736], ["Si", 0.204, 0.598, 0.5814], ["O", 0.2154, 0.9142, 0.6448], ["O", 0.9647, 0.8272, 0.8642], ["Si", 0.6103, 0.7198, 0.6129], ["O", 0.0965, 0.0202, 0.4589], ["O", 0.1424, 0.6957, 0.9853], ["O", 0.1583, 0.9502, 0.719], ["O", 0.616, 0.8281, 0.5831], ["O", 0.3696, 0.8461, 0.8686], ["Si", 0.5567, 0.0622, 0.863], ["O", 0.1961, 0.9739, 0.8715], ["O", 0.1757, 0.5012, 0.6845], ["Si", 0.016, 0.2126, 0.8246], ["O", 0.008, 0.3947, 0.6447], ["O", 0.7662, 0.8015, 0.4951], ["O", 0.0566, 0.011, 0.9249], ["O", 0.9269, 0.087, 0.584], ["O", 0.5302, 0.5828, 0.5352], ["O", 0.3811, 0.3752, 0.461], ["O", 0.1966, 0.8372, 0.9298], ["O", 0.0424, 0.0804, 0.8227], ["Si", 0.136, 0.5617, 0.7254], ["Si", 0.1172, 0.4213, 0.8042], ["Zr", 0.2219, 0.9665, 0.5686], ["Zr", 0.2146, 0.2538, 0.9421], ["O", 0.4888, 0.6571, 0.6084], ["O", 0.8785, 0.1077, 0.5059], ["O", 0.1978, 0.6795, 0.736], ["O", 0.4918, 0.8739, 0.9402], ["Si", 0.6563, 0.4056, 0.8442], ["O", 0.9936, 0.2479, 0.871], ["Si", 0.583, 0.4092, 0.9317], ["Zr", 0.306, 0.1517, 0.8405], ["Si", 0.4886, 0.8392, 0.8938], ["O", 0.4048, 0.2462, 0.8078], ["O", 0.5984, 0.3815, 0.8856], ["Si", 0.0675, 0.6193, 0.4997], ["Si", 0.7995, 0.5913, 0.5681], ["O", 0.8249, 0.2322, 0.9226], ["O", 0.1672, 0.4869, 0.6056], ["O", 0.4813, 0.9408, 0.4849], ["O", 0.8767, 0.8333, 0.9758], ["O", 0.7499, 0.5543, 0.5254], ["O", 0.0938, 0.5849, 0.8964], ["O", 0.3277, 0.5774, 0.5638], ["O", 0.1286, 0.2808, 0.8077], ["O", 0.6263, 0.5268, 0.825], ["O", 0.6152, 0.3172, 0.8103], ["O", 0.4241, 0.2055, 0.6367], ["Si", 0.7624, 0.1102, 0.913], ["O", 0.8604, 0.9238, 0.4461], ["O", 0.7797, 0.7789, 0.905], ["O", 0.485, 0.4361, 0.5912], ["O", 0.6541, 0.0903, 0.4552], ["O", 0.5463, 0.2124, 0.7478], ["Si", 0.8983, 0.4724, 0.6333], ["Si", 0.5341, 0.2152, 0.7953], ["O", 0.6876, 0.0049, 0.5466], ["Si", 0.2469, 0.7615, 0.965], ["O", 0.0916, 0.0656, 0.5336], ["O", 0.8442, 0.0427, 0.8827], ["O", 0.73, 0.9798, 0.6259], ["O", 0.2094, 0.4116, 0.92], ["O", 0.7007, 0.4521, 0.9506], ["O", 0.5236, 0.0281, 0.5998], ["O", 0.2024, 0.7034, 0.6121], ["O", 0.3171, 0.8503, 0.9942], ["O", 0.8768, 0.4895, 0.5859], ["O", 0.2932, 0.8209, 0.4717], ["O", 0.3463, 0.6756, 0.9501], ["Zr", 0.9019, 0.081, 0.6427], ["O", 0.1508, 0.4707, 0.7614], ["Si", 0.2037, 0.5066, 0.8858], ["Si", 0.712, 0.3063, 0.6499], ["Si", 0.1444, 0.4215, 0.6469], ["O", 0.0321, 0.2715, 0.9479], ["O", 0.1596, 0.1615, 0.9949], ["Si", 0.9593, 0.5664, 0.9034], ["O", 0.7388, 0.0395, 0.9526], ["O", 0.8847, 0.9599, 0.6793], ["O", 0.9191, 0.6017, 0.6467], ["O", 0.7932, 0.3888, 0.8454], ["O", 0.7166, 0.9026, 0.7379], ["O", 0.4302, 0.1022, 0.8751], ["Si", 0.8492, 0.752, 0.8636], ["Zr", 0.8041, 0.7863, 0.7654], ["O", 0.5079, 0.7014, 0.8945], ["O", 0.5716, 0.9256, 0.87], ["O", 0.8871, 0.619, 0.8671], ["O", 0.0681, 0.08, 0.6578], ["Si", 0.3228, 0.2308, 0.6678], ["O", 0.2205, 0.308, 0.6497], ["Zr", 0.7575, 0.9962, 0.4948], ["O", 0.6178, 0.3772, 0.5326], ["O", 0.3287, 0.3424, 0.9853], ["Si", 0.5182, 0.3139, 0.7163], ["O", 0.3116, 0.0911, 0.5868], ["O", 0.0042, 0.5998, 0.7175], ["Zr", 0.6518, 0.5138, 0.7672], ["O", 0.0872, 0.8745, 0.5889], ["O", 0.7012, 0.6229, 0.599], ["Si", 0.4582, 0.5633, 0.5754], ["O", 0.276, 0.0222, 0.5054], ["O", 0.3395, 0.8664, 0.5464], ["Zr", 0.1359, 0.8244, 0.7579], ["Si", 0.9404, 0.2983, 0.9116], ["Si", 0.2782, 0.9015, 0.8392], ["O", 0.5747, 0.0983, 0.8166], ["O", 0.8701, 0.7083, 0.5604], ["Si", 0.9527, 0.0487, 0.5408], ["Si", 0.1865, 0.9706, 0.9204], ["Si", 0.4388, 0.1348, 0.5965], ["O", 0.6997, 0.6615, 0.7527], ["O", 0.6354, 0.7645, 0.6564], ["O", 0.608, 0.5069, 0.4673], ["O", 0.1876, 0.2195, 0.4812], ["O", 0.9117, 0.9165, 0.5319], ["O", 0.3184, 0.0048, 0.8115], ["Si", 0.5629, 0.3337, 0.5739], ["O", 0.7805, 0.7792, 0.8243], ["O", 0.5373, 0.295, 0.9523], ["Si", 0.3572, 0.905, 0.5004], ["O", 0.4871, 0.2228, 0.5638], ["O", 0.2701, 0.0459, 0.9472], ["O", 0.7094, 0.6811, 0.9733], ["Si", 0.6257, 0.5046, 0.514], ["O", 0.9322, 0.4342, 0.9106], ["Si", 0.9545, 0.6816, 0.6829], ["Si", 0.8676, 0.3834, 0.8049], ["Si", 0.4198, 0.6134, 0.9146], ["O", 0.125, 0.6219, 0.5427], ["Zr", 0.9928, 0.9876, 0.8704], ["Si", 0.1622, 0.0907, 0.4906], ["Zr", 0.7408, 0.8788, 0.6814], ["Si", 0.8836, 0.7844, 0.5215], ["O", 0.609, 0.3048, 0.6807], ["O", 0.2224, 0.2024, 0.8888], ["O", 0.2025, 0.8195, 0.8127], ["O", 0.3231, 0.5738, 0.8842], ["O", 0.9169, 0.6383, 0.9426], ["O", 0.7855, 0.4228, 0.6536], ["Si", 0.6414, 0.9623, 0.5897], ["O", 0.6459, 0.1319, 0.8897], ["Si", 0.814, 0.7317, 0.9482]]}, "definitions": "The barrier for holes is the channel's valence edge less the insulator's, and that for electrons is the insulator's conduction edge less the channel's. By our own rule, the glass's valence edge passes over one filled level for every 20 anions, which in oxides usually puts it 0.2 to 0.7 eV under the highest, and with nitrogen can put it further. Its conduction edge passes over up to as many empty levels that are spread over fewer than ten atoms.", "run_times": ["r²SCAN and HSE06 on the channel's crystal in our DFT code (8 atoms): 91 s on 16 vCPUs (AMD EPYC).", "melt, quench and vibrations of the glass with PET-MAD, 6 runs (105 atoms): 2,096 to 2,919 s each on 4 vCPUs (AMD EPYC).", "r²SCAN relaxation of the glass in our DFT code, 6 runs (105 atoms): 147 to 298 s each on 16 vCPUs (AMD EPYC, Intel Xeon).", "levels of the glass in our DFT code, once with HSE06 and twice with dielectric-dependent PBE0, 6 runs (105 atoms): 172 to 448 s each on 16 vCPUs (AMD EPYC, Intel Xeon).", "melt and quench of the insulator on the channel with PET-MAD, 10 runs (250 atoms): 968 to 1,474 s each on 16 vCPUs (AMD EPYC).", "r²SCAN relaxation of the stack in our DFT code, 10 runs (250 atoms): 238 to 659 s each on 16 vCPUs (AMD EPYC, Intel Xeon)."]}